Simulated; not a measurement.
{"material": "amorphous Ta₆₃Zr₂₆La₁₁ oxide", "family": "optical oxide films and glasses", "design": {"base": "Ta", "second": "La", "second_percent": 11, "third": "Zr", "third_percent": 26, "fourth": null, "fourth_percent": 0}, "nominal_atomic_percent": {"La": 3.37, "O": 69.33, "Ta": 19.33, "Zr": 7.98}, "method": "One cell of this glass, which learned potentials quenched from the melt and DFT then relaxed. One cell's values scatter about the glass's. Springs kept the hot anions from pairing. So fast a quench leaves more disorder than a real glass has, and the composition may really crystallise or unmix. VASP then calculated the cells in r²SCAN+rVV10 at one k-point, without spin. A cell counts as relaxed if no force is over 0.15 eV/Å. A learned potential proposes how the ions follow a strain or a field, and directions in which it slides are pinned. That can leave one cell's modulus a fifth too high. The moduli are Voigt's averages, an upper bound. Neighbours are counted within 1.32 times the cation's usual distance to its three nearest anions, and their means are over the cations. The mean bond length averages each kind of bond's median. The formation energy is from the elements' crystals and molecules, whose runs had their own cutoff and k-meshes, with no correction. The electrons' responses are plain r²SCAN's. The spectrum is of independent electrons on a finer mesh, with the empty bands raised by HSE06's shift. Tauc's line is fitted where α is 30,000 to 200,000 per cm, and no gap is given where it ends well below the cells' lowest transitions. The index is at 633 nm, from ε∞ in a finite field, with that spectrum's dispersion.", "check_against_measurements": {"summary": "Against measurements on dense films and bulk glasses of oxides and oxynitrides, this method's mean error, and its root-mean-square error in a change, were: density 1% low and 5% (45 cases); Young's modulus 18% low and 21% (29 cases); index 1% high and 3% (34 cases); dielectric constant κ 3% low and 37% (76 cases); Tauc gap 13% low and 23% (31 cases, and 1 with no value). Over amorphous materials of all sorts, they were 1% high and 2% for 50 bond lengths, and 1% high and 13% for 53 coordination numbers. No formation energy or thermal conductivity was compared.", "properties": {"density": {"bar": "met", "least_change_taken_as_resolved": "12%"}, "Young's modulus": {"bar": "missed, with an error in a change of 21% (23% among films), against a bar of 11% and 64% for predicting no change", "least_change_taken_as_resolved": "26%"}, "refractive index": {"bar": "missed, with an error in a change of 4.1% among films, against a bar of 3.5% and 19% for predicting no change", "least_change_taken_as_resolved": "7%"}, "dielectric constant κ": {"bar": "missed, with an error in a change of 37% (45% among films), against a bar of 15% and 90% for predicting no change", "least_change_taken_as_resolved": "57%"}, "Tauc gap": {"bar": "missed, with an error in a change of 23%, against a bar of 9% and 39% for predicting no change", "least_change_taken_as_resolved": "26%"}, "mean bond length": {"bar": "missed, with an error in a change of 2.7% among films, against a bar of 2% and 22% for predicting no change", "least_change_taken_as_resolved": "4%"}, "mean coordination number": {"bar": "missed, with an error in a change of 13% (15% among films), against a bar of 10% and 69% for predicting no change", "least_change_taken_as_resolved": "17%"}}}, "atoms_in_the_cell": {"La": 3, "O": 68, "Ta": 19, "Zr": 8}, "density_g_per_cm3": 7.391, "youngs_modulus_gpa": 116.187, "mean_coordination": 6.333, "mean_bond_length_angstrom": 2.088, "formation_energy_ev_per_atom": -3.276, "static_dielectric_constant": 19.458, "refractive_index": 2.154, "tauc_gap_ev": 4.67, "bulk_modulus_gpa": 91.436, "shear_modulus_gpa": 45.096, "electronic_dielectric_constant": 4.463, "hse06_gap_between_levels_at_gamma_ev": 4.662, "failures": [], "structure_from_the_learned_potential": {"cubic_cell_side_angstrom": 10.891, "positions_angstrom": {"La": [[10.119, 5.984, 10.455], [8.656, 9.25, 10.632], [6.428, 6.95, 7.901]], "O": [[6.276, 1.224, 0.311], [9.2, 2.182, 6.635], [5.861, 6.845, 5.533], [0.06, 8.022, 4.157], [6.838, 9.214, 8.81], [1.045, 0.733, 7.717], [4.672, 9.442, 2.94], [3.478, 7.234, 6.927], [5.811, 2.62, 2.754], [9.775, 9.85, 8.62], [7.517, 9.909, 4.38], [8.156, 6.881, 0.42], [1.506, 0.281, 2.265], [2.327, 8.862, 1.968], [4.002, 7.184, 3.844], [0.108, 5.754, 2.067], [8.361, 4.28, 10.85], [7.014, 1.575, 4.476], [1.249, 1.214, 4.962], [5.514, 4.669, 4.38], [4.075, 0.524, 1.43], [8.612, 1.171, 9.742], [1.566, 5.745, 8.605], [7.864, 5.594, 6.452], [2.115, 10.553, 10.24], [4.789, 1.178, 7.702], [1.037, 4.265, 10.735], [0.19, 2.2, 9.368], [9.163, 6.405, 4.099], [9.761, 10.502, 3.735], [2.357, 9.69, 4.644], [9.387, 1.986, 4.011], [0.9, 8.751, 7.142], [2.705, 6.046, 1.315], [1.908, 4.903, 3.538], [7.573, 0.279, 6.929], [5.469, 9.371, 6.373], [8.473, 8.318, 6.044], [10.565, 6.606, 6.768], [4.074, 2.245, 10.072], [5.455, 6.446, 1.644], [8.088, 3.94, 4.782], [10.131, 10.59, 6.232], [2.733, 2.919, 8.24], [2.98, 10.451, 7.055], [7.182, 7.526, 3.568], [8.648, 2.134, 1.615], [4.748, 10.458, 9.446], [0.717, 3.55, 6.748], [0.692, 2.878, 2.595], [7.502, 4.773, 2.582], [3.371, 3.551, 5.204], [6.052, 5.856, 9.837], [4.278, 8.479, 0.383], [6.757, 9.593, 0.95], [6.735, 3.026, 8.931], [10.577, 4.467, 4.767], [5.975, 3.726, 0.502], [0.296, 8.272, 10.758], [1.798, 6.078, 5.491], [3.243, 3.327, 1.704], [4.756, 5.033, 7.241], [10.03, 4.476, 8.492], [8.928, 7.385, 8.743], [9.262, 8.553, 2.023], [10.405, 10.761, 0.795], [5.79, 2.788, 6.256], [3.978, 1.091, 4.155]], "Ta": [[9.742, 8.32, 7.341], [5.147, 10.137, 0.377], [5.047, 2.677, 4.619], [9.022, 8.508, 3.763], [7.761, 2.928, 3.136], [7.273, 5.716, 4.569], [3.822, 7.369, 1.931], [1.646, 6.942, 7.171], [7.594, 2.523, 10.516], [4.701, 2.39, 0.911], [3.088, 10.578, 3.199], [1.629, 4.368, 1.662], [1.002, 3.71, 8.693], [6.833, 5.602, 0.598], [1.353, 10.54, 6.139], [0.235, 6.136, 3.943], [8.588, 0.563, 5.163], [6.004, 10.5, 7.722], [1.13, 9.705, 0.651]], "Zr": [[4.935, 3.239, 8.073], [3.982, 5.75, 5.445], [9.478, 4.227, 6.535], [2.955, 0.781, 8.693], [10.472, 1.094, 2.454], [9.901, 0.926, 8.148], [1.363, 3.218, 4.81], [5.791, 8.663, 4.474]]}}, "structure_relaxed_by_dft": {"cubic_cell_side_angstrom": 10.842, "positions_angstrom": {"La": [[10.091, 5.956, 10.424], [8.603, 9.208, 10.581], [6.346, 6.953, 7.829]], "O": [[6.237, 1.205, 0.304], [9.161, 2.153, 6.577], [5.815, 6.833, 5.461], [0.066, 8.02, 4.218], [6.773, 9.178, 8.788], [1.045, 0.752, 7.63], [4.637, 9.387, 2.846], [3.481, 7.203, 6.919], [5.791, 2.597, 2.741], [9.751, 9.798, 8.576], [7.47, 9.884, 4.355], [8.12, 6.869, 0.418], [1.482, 0.27, 2.243], [2.282, 8.806, 1.972], [3.957, 7.161, 3.806], [0.113, 5.719, 2.076], [8.341, 4.265, 10.806], [6.987, 1.594, 4.468], [1.294, 1.157, 4.889], [5.492, 4.64, 4.357], [4.029, 0.54, 1.443], [8.573, 1.127, 9.702], [1.536, 5.714, 8.62], [7.806, 5.581, 6.41], [2.102, 10.499, 10.193], [4.749, 1.205, 7.665], [1.024, 4.208, 10.703], [0.224, 2.143, 9.356], [9.132, 6.401, 4.086], [9.71, 10.463, 3.708], [2.404, 9.571, 4.644], [9.364, 1.988, 3.99], [0.894, 8.713, 7.144], [2.683, 6.019, 1.262], [1.938, 4.902, 3.556], [7.548, 0.267, 6.91], [5.442, 9.341, 6.334], [8.396, 8.268, 6.016], [10.521, 6.558, 6.746], [4.036, 2.255, 10.04], [5.427, 6.421, 1.617], [8.079, 3.936, 4.755], [10.088, 10.515, 6.188], [2.726, 2.936, 8.191], [2.993, 10.37, 7.056], [7.15, 7.52, 3.521], [8.604, 2.133, 1.593], [4.709, 10.437, 9.408], [0.701, 3.515, 6.723], [0.691, 2.875, 2.598], [7.468, 4.778, 2.565], [3.358, 3.499, 5.188], [6.016, 5.806, 9.758], [4.215, 8.441, 0.324], [6.715, 9.536, 0.971], [6.733, 3.005, 8.882], [10.545, 4.455, 4.746], [5.975, 3.699, 0.502], [0.289, 8.209, 10.663], [1.788, 6.071, 5.495], [3.245, 3.332, 1.752], [4.735, 5.026, 7.172], [9.964, 4.423, 8.472], [8.854, 7.343, 8.701], [9.289, 8.5, 2.002], [10.335, 10.703, 0.775], [5.801, 2.812, 6.256], [4.015, 1.028, 4.17]], "Ta": [[9.679, 8.271, 7.303], [5.109, 10.098, 0.398], [5.051, 2.645, 4.618], [8.988, 8.484, 3.74], [7.737, 2.928, 3.127], [7.237, 5.717, 4.523], [3.798, 7.348, 1.889], [1.659, 6.921, 7.189], [7.569, 2.501, 10.474], [4.67, 2.387, 0.933], [3.053, 10.523, 3.195], [1.624, 4.37, 1.668], [0.989, 3.685, 8.672], [6.806, 5.573, 0.573], [1.379, 10.45, 6.109], [0.259, 6.127, 3.967], [8.562, 0.566, 5.15], [5.954, 10.476, 7.696], [1.104, 9.647, 0.637]], "Zr": [[4.916, 3.259, 8.052], [3.943, 5.719, 5.378], [9.421, 4.218, 6.507], [2.923, 0.804, 8.669], [10.422, 1.101, 2.423], [9.862, 0.914, 8.107], [1.361, 3.181, 4.793], [5.746, 8.653, 4.431]]}}, "run_times": ["melt and quench on the learned potential PET-MAD-S 1.6 (with VASP's single points, to correct its pressure), 6 runs (98 to 104 atoms): 7,179 to 8,674 s each on 4 vCPUs (AMD EPYC).", "r²SCAN+rVV10 relaxation in VASP, 6 runs (98 to 104 atoms): 604 to 3,086 s each on 16 vCPUs (AMD EPYC, Intel Xeon).", "r²SCAN response to a field in VASP, 4 runs (98 to 104 atoms): 2,945 to 4,206 s each on 16 vCPUs (AMD EPYC).", "r²SCAN+rVV10 force constants in VASP, 4 runs (98 to 104 atoms): 832 to 1,490 s each on 16 vCPUs (AMD EPYC).", "r²SCAN+rVV10 elastic constants in VASP, 5 runs (98 to 104 atoms): 1,104 to 1,936 s each on 16 vCPUs (AMD EPYC, Intel Xeon).", "HSE06 levels in VASP, 4 runs (98 to 104 atoms): 356 to 508 s each on 16 vCPUs (AMD EPYC, Intel Xeon).", "r²SCAN optical spectrum in VASP, 4 runs (98 to 104 atoms): 1,072 to 1,788 s each on 16 vCPUs (AMD EPYC).", "r²SCAN+rVV10 elastic constants in VASP, with no result: 1,376 s on 16 vCPUs (AMD EPYC)."]}